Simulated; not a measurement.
{"title": "Selective deposition: a molecule's loss from a full layer of hexyne [3-hexyne] on bare C54-TiSi₂(001), by H₂O [water]", "notation": "A star marks what is bound to the surface. Where an atom or a bond is called the face's, it may be the layer's.", "scope": "Only a few sorts of loss were searched, and “the by-product” is whatever leaves the layer. The co-reactant has to react within the layer. Any that splits elsewhere on the metal and diffuses in is left out. No other isomer of what leaves was searched.", "series": [{"series": "Selective deposition: a molecule's loss from a layer of hexyne [3-hexyne] on each surface, by H₂O [water]", "what_changes": "the surface"}, {"series": "Selective deposition: a molecule's loss from a layer of each inhibitor on bare C54-TiSi₂(001), by H₂O [water]", "what_changes": "the inhibitor"}, {"series": "Selective deposition: a molecule's loss from a layer of hexyne [3-hexyne] on bare C54-TiSi₂(001), by each co-reactant", "what_changes": "the co-reactant"}], "method": {"slab": "The slab was cut from the bulk crystal, with 4 atomic layers. The lowest 2 are held at the bulk's places. It carries a layer of C₆H₉ and H from hexyne, held by C–Si and C–Ti bonds (hexyne → C₆H₉* + H*), with 4 in the cell, or 2.6 per nm². Learned potentials proposed that packing, and it's full by our own criterion. For each sort of loss up to three molecules were tried, from the half that the potential finds better held (or the nearest pairs, for a disulfide), and the easiest is given. A weaker one may go sooner, and the last ones later. For this record DFT relaxed all but the 48 held atoms of the slab's 160 (Ti₃₂Si₆₄C₂₄H₄₀), in a periodic cell of 12.55 by 12.62 Å at 98° (1.57 nm²) that is 27.5 Å high.", "dft": "Plane-wave PAW DFT, with a cutoff of 540 eV (around which the plane waves fade out), a 2×2 mesh of k-points shifted from Γ by 0.5 and 0.5 of a step, Gaussian smearing of 0.2 eV and a dipole correction. Each gas is one molecule in a box, at the same cutoff. Structures were converged on r²SCAN+rVV10's own forces, to 0.03 eV/Å unless a doubt says otherwise, by our optimiser, in which a learned potential only chooses the next point. Each energy is then a single point with a search for lower electronic states, magnetic ones included. The values in optB88-vdW, rev-vdW-DF2 and RPBE are such single points on r²SCAN+rVV10's structures, and not those methods' own minima or saddles. RPBE has no dispersion term, so can put a state that dispersion binds, as it does a large adsorbed molecule, far too high.", "search_for_poses": "The bound state is the lowest unreacted one that the searches for reactions met, so only places near the reacting sites were tried.", "search_for_reactions": "The sorts of reaction were chosen by rule, from the molecule's groups and the face's sites. Each was searched with the potential PET-MAD (PET-MAD-S 1.6, learned from r²SCAN without spin), with D3(BJ) added, from many docked starts at a few sites of each kind, by climbing from half-made bonds and by driving them. DFT followed the likeliest paths of the likeliest sorts, going by their tops and by how firmly their products are held. A product is its own path's, and a lower one may lie at another site. A saddle has a negative curvature in DFT, and was followed down on both sides. No barrier was searched for between the gas, the bound state and a path's own start. A lower path, or another reaction altogether, may exist.", "warnings": "The optimiser's points go through the program's interface for dynamics, which can warn of a trajectory's energy whenever the search jumps to an unrelated structure. A real change of electronic state at a given structure shows against its single point, and is then listed as a doubt.", "states": "All of these are r²SCAN+rVV10's, unless a key names another method. An atom's number is its place in the cell, and a bonded neighbour is any atom within about 1.3 times the sum of the covalent radii, which at a saddle can be a mere contact. Energies count from the surface before the step, with any arriving gas far away. An imaginary wavenumber is from DFT's curvature along a direction that the optimiser's model gave, so its size is a lower limit. Where a molecule has no bound empty level, its LUMO is a state of its box. A d band's centre is taken from 10 eV below the Fermi level to 5 eV above. The dipole is the whole cell's, and is positive where its positive end is on top. Lists of vibrations hold the other atoms still, and so can give a smaller imaginary one. Positions are those of the molecule and the atoms that hold it, with the vacuum along +z."}, "known_errors": ["This method's transition states missed our check against measurements: r²SCAN+rVV10 put 18 of 19, mostly of small molecules on silicon and metals, lower against the gas than experiments do, and was off by 0.38 eV on average (76% of their mean size, or 3.7 decades in a rate at 250 °C), and rev-vdW-DF2 by 0.30 eV (59%). A second check judged r²SCAN+rVV10's mean errors by pass marks that we fixed beforehand. Its measurements are mostly of small molecules, and its desorptions mostly of weakly bound ones, near 200 K. The 55 free-energy barriers to desorption from metals were 22% off, mostly too high, which passes, but is no better than guessing one value for all (rev-vdW-DF2 was 30% off, mostly too low, and misses). Without Au and Ag r²SCAN+rVV10's error is 32%, which would miss. The 31 on bare oxides and graphite were 18% off, which passes (rev-vdW-DF2 was 29% off, and misses). The 20 prefactors of desorption were 1.5 decades off, mostly too high, which only just passes, but is no better than guessing one value for all. The 16 free-energy barriers to a first reaction on metals were 26% off, mostly too low, which misses (rev-vdW-DF2 was 26% off, mostly too low, and misses). The 14 free-energy barriers to a layer's decomposition on metals were 51% off, mostly too high, which misses, and is no better than guessing one value for all (rev-vdW-DF2 was 50% off, and misses). The worst was four times too high, in a perfect layer that left its fragments no free site, and 3 more layers gave no value. The 10 chances that a precursor reacts at a collision were 4.2 decades off, too high in 8, which misses, and is no better than guessing one value for all (rev-vdW-DF2 was 4.0 decades off, too high in 8, and misses). About half of those references are our estimates from the dose that saturates a face, whereas the calculation is for its best site. The 12 chances that H₂ or CH₄ reacts at a collision with a metal were 1.6 decades off, too high in 12, which passes (rev-vdW-DF2 was 1.0 decades off, too high in 10, and passes). The 43 full layers' densities were 27% off, which misses. On metals the outcome was right for 42 of 43 molecules that react on heating, and 18 of 27 that leave whole, which misses. Another 5 of its slowest cases hadn't ended. No rate was checked for a precursor of Mo, Ru or Hf, on a native oxide, or for any precursor on a layer.", "Outside the rates, energies are electronic ones, extrapolated to no smearing, with no zero-point, thermal or entropy terms and no spin–orbit coupling. They hold for this slab and coverage, and the slab's size wasn't varied for this case.", "The layer is one small, perfect patch, and its neighbours' rearranging adds noise to every energy. A molecule beside a gap, a step or an earlier loss may go much sooner. One that has made further bonds to the face or to its neighbours, which this layer leaves out, may go much later.", "These are calculated steps on ideal slabs, and no forecast of whether or where a film grows, even where the methods agree. A rule that we built on such steps called 22 of 50 published cases of selective deposition rightly (44%), where always saying “no selectivity” gets 25.", "The TiSi₂(001) slab isn't in its lowest form. The values here count from the slab as it was prepared, unless they say otherwise. We didn't test whether a state has taken a lower form."], "binding": {"value": {"quantity": "adsorption energy, which is negative where it binds. With its sign turned it's the barrier to desorption, if none lies in the way of adsorption", "eV": {"r²SCAN+rVV10": -0.36, "optB88-vdW": -0.26, "rev-vdW-DF2": -0.22, "RPBE": 0.36}, "agreement": "The slab's 3 methods with dispersion agree on the sign, and span 0.14 eV, or 39% of r²SCAN+rVV10's value. RPBE, without dispersion, has the opposite sign to r²SCAN+rVV10."}, "held_by": "1 bond between its O and the face's Ti", "shortest_distances_Å": {"its O to the face's Ti": 2.24}, "states": {"the surface alone": {"bonded_neighbours_Å": {"Ti75": "C148 2.42, Si59 2.52, Si65 2.58, Si85 2.60, Si89 2.64, Si84 2.67, Si83 2.71, Si95 2.73"}, "bader_charges_e": {"Ti75": 1.29}, "work_function_eV": 3.11, "d_band_centres_from_the_fermi_level_eV": {"Ti75": 0.75}, "dipole_e_Å": 0.68}, "the free molecule": {"bonded_neighbours_Å": {"O161": "H162 0.96, H163 0.96", "H163": "O161 0.96"}, "bader_charges_e": {"O161": -1.13, "H163": 0.57}, "homo_lumo_gap_eV": {"r²SCAN+rVV10": 7.22}}, "the bound molecule": {"bonded_neighbours_Å": {"Ti75": "O161 2.24, Si59 2.59, Si85 2.61, Si65 2.62, Si89 2.67, Si84 2.68, Si83 2.70, Si95 2.76", "O161": "H162 0.97, H163 0.97, Ti75 2.24", "H163": "O161 0.97"}, "bader_charges_e": {"Ti75": 1.35, "O161": -1.21, "H163": 0.59, "sum over the atoms from the gas": -0.02}, "work_function_eV": 2.99, "dipole_e_Å": 0.78}}, "vibrations": {"method": "r²SCAN+rVV10, harmonic, with imaginary wavenumbers written as negative", "moving_atoms": "H2O", "zero_point_energy_less_the_reactants_eV": 0.09, "wavenumbers_per_cm": [3754, 3632, 1570, 544, 438, 286, 232, 178, 111]}, "positions_Å": "Ti75 9.65 5.54 12.49; O161 10.02 5.19 14.67; H162 9.17 5.21 15.14; H163 10.32 4.26 14.68"}, "reactions": [{"sort": "the group's replacement by the co-reactant", "equation": "C₆H₉* + H₂O → hexyne + OH* (path 1 of 2)", "reacting_bonds": {"where_the_path's_search_began": "at a Ti atom bonded to one C, seven Si and two Ti, for the second molecule that was tried", "bonds_to_form": ["H162–C146"], "bonds_to_break": ["O161–H162", "C147–Si91", "C148–Si84"], "pairs_that_the_search_drew_together": ["O161–Ti75"], "bonds_free_to_break_or_stay": ["C146–Ti76", "C147–Ti76", "C148–Ti75"]}, "outcome": "Three saddles were found on the path.", "values": [{"quantity": "barrier, from the bound molecule to the highest saddle", "eV": {"r²SCAN+rVV10": 0.59, "optB88-vdW": 0.58, "rev-vdW-DF2": 0.57, "RPBE": 0.55}, "agreement": "The slab's 3 methods with dispersion span 0.02 eV, or 3% of r²SCAN+rVV10's value."}, {"quantity": "energy of the highest saddle, from the reactants apart", "eV": {"r²SCAN+rVV10": 0.22, "optB88-vdW": 0.32, "rev-vdW-DF2": 0.36, "RPBE": 0.91}, "agreement": "The slab's 3 methods with dispersion agree on the sign, and span 0.14 eV, or 64% of r²SCAN+rVV10's value. RPBE, without dispersion, has the same sign as r²SCAN+rVV10."}, {"quantity": "largest rise to a saddle on the path itself, between the two states that give it in r²SCAN+rVV10", "definition": "The energy of saddle 3 less that of intermediate 1. It's the path's largest rise from a minimum to a later saddle.", "eV": {"r²SCAN+rVV10": 1.33, "optB88-vdW": 1.12, "rev-vdW-DF2": 1.15, "RPBE": 0.86}, "agreement": "The slab's 3 methods with dispersion span 0.21 eV, or 16% of r²SCAN+rVV10's value."}, {"quantity": "reaction energy with all the products on the surface, from the reactants apart", "eV": {"r²SCAN+rVV10": -0.1, "optB88-vdW": -0.24, "rev-vdW-DF2": -0.1, "RPBE": 0.1}, "agreement": "The slab's 3 methods with dispersion agree on the sign, and span 0.14 eV, about a value near zero. RPBE, without dispersion, has the opposite sign to r²SCAN+rVV10."}, {"quantity": "reaction energy with the by-product in the gas, from the reactants apart", "eV": {"r²SCAN+rVV10": 0.67, "optB88-vdW": 0.62, "rev-vdW-DF2": 0.64, "RPBE": -0.93}, "agreement": "The slab's 3 methods with dispersion agree on the sign, and span 0.05 eV, or 7% of r²SCAN+rVV10's value. RPBE, without dispersion, has the opposite sign to r²SCAN+rVV10."}, {"quantity": "desorption energy of the by-product, which includes the surface's relaxation afterwards, with no barrier searched for", "eV": {"r²SCAN+rVV10": 0.76, "optB88-vdW": 0.86, "rev-vdW-DF2": 0.74, "RPBE": -1.02}, "agreement": "The slab's 3 methods with dispersion agree on the sign, and span 0.12 eV, or 16% of r²SCAN+rVV10's value. RPBE, without dispersion, has the opposite sign to r²SCAN+rVV10."}], "notes": ["Where two minima follow each other on the path, the saddle between them wasn't located. They can differ in conformation or in bonding."], "states": [{"state": "the path's start", "is": "a minimum", "energy_eV": 0.17, "lengths_Å": {"H162–C146": 2.01, "O161–H162": 1.01, "C147–Si91": 1.89, "C148–Si84": 1.89, "O161–Ti75": 2.17, "C146–Ti76": 3.94, "C147–Ti76": 2.82, "C148–Ti75": 3.39}, "bonded_neighbours_Å": {"Ti75": "O161 2.17, Si59 2.59, Si65 2.60, Si89 2.61, Si85 2.62, Si83 2.68, Si95 2.75, Si84 2.79", "Ti76": "H112 1.90, C148 2.35, 8 Si at 2.54 to 2.96", "Si84": "C148 1.89, Si95 2.47, Si59 2.50, Si96 2.80, Ti52 2.61, Ti80 2.61, Ti75 2.79, Ti76 2.84", "Si91": "C147 1.89, Si87 2.43, Si67 2.56, Si85 2.86, Ti53 2.53, Ti77 2.68, Ti76 2.85", "C146": "H154 1.09, C147 1.38, C145 1.51", "C147": "C146 1.38, C148 1.44, Si91 1.89", "C148": "C147 1.44, C149 1.53, Si84 1.89, Ti76 2.35", "O161": "H163 0.96, H162 1.01, Ti75 2.17", "H162": "O161 1.01"}, "bader_charges_e": {"Ti75": 1.35, "Ti76": 1.33, "Si84": 0.27, "Si91": 0.29, "C146": -0.15, "C147": -0.81, "C148": -0.98, "O161": -1.23, "H162": 0.59, "sum over the atoms from the gas": -0.06}, "work_function_eV": 3.11, "dipole_e_Å": 0.66, "other_bonds_since_the_reactants": "Ti76–C148 formed"}, {"state": "saddle 1", "is": "a saddle", "energy_eV": 0.22, "lengths_Å": {"H162–C146": 1.6, "O161–H162": 1.13, "C147–Si91": 1.88, "C148–Si84": 1.89, "O161–Ti75": 2.08, "C146–Ti76": 4.02, "C147–Ti76": 2.81, "C148–Ti75": 3.31}, "angles_deg": {"O161–H162–C146": 166, "Ti76–C146–H162": 107}, "imaginary_wavenumber_per_cm": 680, "bonded_neighbours_Å": {"Ti75": "O161 2.08, Si89 2.61, Si59 2.61, Si85 2.63, Si65 2.64, Si83 2.70, Si95 2.76, Si84 2.81", "Ti76": "H112 1.90, C148 2.38, 8 Si at 2.54 to 2.94", "Si84": "C148 1.89, Si95 2.49, Si59 2.49, Si96 2.76, Ti52 2.57, Ti80 2.59, Ti75 2.81, Ti76 2.84", "Si91": "C147 1.88, Si87 2.43, Si67 2.53, Si85 2.88, Ti53 2.52, Ti77 2.69, Ti76 2.82", "C146": "H154 1.09, C147 1.41, C145 1.52", "C147": "C146 1.41, C148 1.42, Si91 1.88", "C148": "C147 1.42, C149 1.53, Si84 1.89, Ti76 2.38", "O161": "H163 0.96, H162 1.13, Ti75 2.08", "H162": "O161 1.13"}, "bader_charges_e": {"Ti75": 1.4, "Ti76": 1.33, "Si84": 0.25, "Si91": 0.29, "C146": -0.18, "C147": -0.81, "C148": -0.95, "O161": -1.22, "H162": 0.51}, "work_function_eV": 3.15, "dipole_e_Å": 0.63}, {"state": "intermediate 1", "is": "a minimum", "energy_eV": -1.38, "lengths_Å": {"H162–C146": 1.09, "O161–H162": 3.45, "C147–Si91": 1.86, "C148–Si84": 1.89, "O161–Ti75": 1.86, "C146–Ti76": 3.5, "C147–Ti76": 2.46, "C148–Ti75": 3.28}, "bonded_neighbours_Å": {"Ti75": "O161 1.86, Si89 2.60, Si85 2.61, Si65 2.70, Si59 2.70, Si83 2.72, Si84 2.79, Si95 2.82", "Ti76": "H112 1.92, C148 2.42, C147 2.46, 8 Si at 2.54 to 2.98", "Si84": "C148 1.89, Si59 2.46, Si95 2.48, Si96 2.82, Ti52 2.57, Ti80 2.62, Ti75 2.79, Ti76 2.86", "Si91": "C147 1.86, Si87 2.41, Si67 2.60, Si85 2.87, Ti53 2.58, Ti77 2.61, Ti76 2.81", "C146": "H162 1.09, H154 1.10, C147 1.52, C145 1.53", "C147": "C148 1.39, C146 1.52, Si91 1.86, Ti76 2.46", "C148": "C147 1.39, C149 1.52, Si84 1.89, Ti76 2.42", "O161": "H163 0.96, Ti75 1.86", "H162": "C146 1.09"}, "bader_charges_e": {"Ti75": 1.5, "Ti76": 1.32, "Si84": 0.21, "Si91": 0.37, "C146": 0.06, "C147": -0.89, "C148": -0.88, "O161": -1.19, "H162": 0.0}, "work_function_eV": 3.1, "dipole_e_Å": 0.68, "other_bonds_since_the_reactants": "Ti76–C148 formed"}, {"state": "intermediate 2", "is": "a minimum", "energy_eV": -1.31, "lengths_Å": {"H162–C146": 1.09, "O161–H162": 4.88, "C147–Si91": 1.86, "C148–Si84": 1.89, "O161–Ti75": 1.86, "C146–Ti76": 3.29, "C147–Ti76": 2.41, "C148–Ti75": 3.36}, "other_bonds_since_the_reactants": "Ti76–C148 formed"}, {"state": "saddle 2", "is": "a saddle", "energy_eV": -0.18, "lengths_Å": {"H162–C146": 1.1, "O161–H162": 5.03, "C147–Si91": 2.39, "C148–Si84": 1.9, "O161–Ti75": 1.86, "C146–Ti76": 2.74, "C147–Ti76": 2.17, "C148–Ti75": 3.29}, "angles_deg": {"O161–H162–C146": 87, "Ti76–C146–H162": 126}, "imaginary_wavenumber_per_cm": 107, "bonded_neighbours_Å": {"Ti75": "O161 1.86, 8 Si at 2.61 to 2.87", "Ti76": "H112 1.92, C147 2.17, 8 Si at 2.54 to 3.05", "Si84": "C148 1.90, Si95 2.43, Si59 2.67, Si91 2.70, Ti75 2.64, Ti80 2.68, Ti52 2.80, Ti76 3.05", "Si91": "C147 2.39, Si67 2.43, Si87 2.64, Si84 2.70, Ti76 2.54, Ti53 2.67, Ti75 2.87", "C146": "H162 1.10, H154 1.12, C147 1.50, C145 1.53", "C147": "C148 1.35, C146 1.50, Ti76 2.17, Si91 2.39", "C148": "C147 1.35, C149 1.50, Si84 1.90", "O161": "H163 0.96, Ti75 1.86", "H162": "C146 1.10"}, "bader_charges_e": {"Ti75": 1.5, "Ti76": 1.33, "Si84": 0.31, "Si91": -0.25, "C146": 0.02, "C147": -0.5, "C148": -0.68, "O161": -1.19, "H162": 0.01}, "work_function_eV": 3.13, "dipole_e_Å": 0.65, "other_bonds_since_the_reactants": "Ti77–Si91 parted"}, {"state": "intermediate 3", "is": "a minimum", "energy_eV": -0.32, "lengths_Å": {"H162–C146": 1.1, "O161–H162": 4.91, "C147–Si91": 3.03, "C148–Si84": 1.89, "O161–Ti75": 1.86, "C146–Ti76": 3.06, "C147–Ti76": 2.17, "C148–Ti75": 3.6}, "other_bonds_since_the_reactants": "Si84–Si91 formed, and Ti77–Si91 parted"}, {"state": "intermediate 4", "is": "a minimum", "energy_eV": -0.11, "lengths_Å": {"H162–C146": 1.1, "O161–H162": 5.17, "C147–Si91": 3.45, "C148–Si84": 2.09, "O161–Ti75": 1.85, "C146–Ti76": 3.37, "C147–Ti76": 2.04, "C148–Ti75": 3.81}, "other_bonds_since_the_reactants": "Ti76–C148 and Si84–Si91 formed"}, {"state": "saddle 3", "is": "a saddle", "energy_eV": -0.05, "lengths_Å": {"H162–C146": 1.1, "O161–H162": 5.79, "C147–Si91": 3.58, "C148–Si84": 2.67, "O161–Ti75": 1.85, "C146–Ti76": 3.5, "C147–Ti76": 2.09, "C148–Ti75": 4.2}, "angles_deg": {"O161–H162–C146": 99, "Ti76–C146–H162": 114}, "imaginary_wavenumber_per_cm": 42, "bonded_neighbours_Å": {"Ti75": "O161 1.85, 8 Si at 2.59 to 2.86", "Ti76": "H112 1.97, C147 2.09, C148 2.15, 8 Si at 2.61 to 2.96", "Si84": "Si59 2.46, Si95 2.63, Si91 2.71, Ti52 2.58, Ti76 2.61, Ti75 2.63, Ti80 2.87", "Si91": "Si67 2.50, Si85 2.66, Si87 2.70, Si84 2.71, Ti53 2.54, Ti76 2.81, Ti75 2.84, Ti77 2.86", "C146": "H154 1.09, H162 1.10, C147 1.49, C145 1.53", "C147": "C148 1.31, C146 1.49, Ti76 2.09", "C148": "C147 1.31, C149 1.50, Ti76 2.15", "O161": "H163 0.96, Ti75 1.85", "H162": "C146 1.10"}, "bader_charges_e": {"Ti75": 1.5, "Ti76": 1.44, "Si84": -0.43, "Si91": -0.53, "C146": 0.08, "C147": -0.38, "C148": -0.44, "O161": -1.2, "H162": -0.02}, "work_function_eV": 3.18, "dipole_e_Å": 0.61}, {"state": "the path's end", "is": "a minimum", "energy_eV": -0.1, "lengths_Å": {"H162–C146": 1.1, "O161–H162": 6.05, "C147–Si91": 3.65, "C148–Si84": 3.01, "O161–Ti75": 1.85, "C146–Ti76": 3.61, "C147–Ti76": 2.16, "C148–Ti75": 4.47}, "bonded_neighbours_Å": {"Ti75": "O161 1.85, 8 Si at 2.60 to 2.90", "Ti76": "H112 1.97, C148 2.07, C147 2.16, 8 Si at 2.63 to 2.98", "Si84": "Si59 2.41, Si95 2.59, Si91 2.76, Ti52 2.55, Ti75 2.61, Ti76 2.72, Ti80 2.82", "Si91": "Si67 2.48, Si87 2.67, Si85 2.74, Si84 2.76, Ti53 2.55, Ti76 2.76, Ti77 2.87, Ti75 2.90", "C146": "H154 1.09, H162 1.10, C147 1.50, C145 1.53", "C147": "C148 1.31, C146 1.50, Ti76 2.16", "C148": "C147 1.31, C149 1.49, Ti76 2.07", "O161": "H163 0.96, Ti75 1.85", "H162": "C146 1.10"}, "bader_charges_e": {"Ti75": 1.5, "Ti76": 1.44, "Si84": -0.53, "Si91": -0.53, "C146": 0.09, "C147": -0.39, "C148": -0.4, "O161": -1.2, "H162": -0.02}, "work_function_eV": 3.18, "dipole_e_Å": 0.61, "other_bonds_since_the_reactants": "Ti76–C148 and Si84–Si91 formed"}, {"state": "the surface after the step", "is": "a minimum", "lengths_Å": {"O161–Ti75": 1.85}, "bonded_neighbours_Å": {"Ti75": "O161 1.85, 8 Si at 2.62 to 2.94", "Ti76": "H112 1.95, 8 Si at 2.56 to 2.82", "Si84": "Si59 2.42, Si95 2.60, Si91 2.73, Si96 2.87, Ti52 2.55, Ti75 2.64, Ti76 2.74, Ti80 2.74", "Si91": "Si67 2.44, Si87 2.57, Si84 2.73, Ti53 2.54, Ti76 2.61, Ti75 2.94, Ti77 2.98", "O161": "H163 0.96, Ti75 1.85"}, "bader_charges_e": {"Ti75": 1.5, "Ti76": 1.26, "Si84": -0.59, "Si91": -0.56, "O161": -1.2}, "work_function_eV": 3.22, "dipole_e_Å": 0.59, "other_bonds_since_the_reactants": "Si84–Si91 formed"}, {"state": "the leaving gas", "is": "a molecule of C₆H₁₀", "lengths_Å": {"H162–C146": 1.09}, "bonded_neighbours_Å": {"C146": "H162 1.09, H154 1.09, C147 1.45, C145 1.53", "C147": "C148 1.21, C146 1.45", "C148": "C147 1.21, C149 1.45", "H162": "C146 1.09"}, "bader_charges_e": {"C146": 0.15, "C148": -0.21, "H162": 0.01}, "homo_lumo_gap_eV": {"r²SCAN+rVV10": 5.93}}], "vibrations_at_its_top": {"method": "r²SCAN+rVV10, harmonic, with imaginary wavenumbers written as negative", "moving_atoms": "C6H11O", "zero_point_energy_less_the_reactants_eV": 0.02, "wavenumbers_per_cm": [3801, 3152, 3130, 3089, 3066, 3064, 3046, 3023, 3000, 2965, 1550, 1502, 1496, 1488, 1473, 1465, 1451, 1425, 1392, 1380, 1345, 1282, 1207, 1180, 1128, 1074, 1068, 1061, 1028, 962, 879, 849, 812, 761, 729, 656, 532, 483, 420, 384, 353, 337, 320, 290, 285, 239, 203, 194, 152, 139, 98, 79, 74, -672]}, "positions_Å": {"saddle 1": "Ti53 7.20 4.67 10.33; Si67 6.36 7.22 10.32; Ti75 9.63 5.47 12.54; Ti76 6.04 8.61 12.43; Ti77 4.67 3.77 12.52; Si84 8.84 8.17 12.42; Si85 8.00 3.42 12.42; Si87 4.06 6.43 12.37; Si91 6.41 5.81 12.43; C145 6.55 6.27 16.57; C146 6.86 5.78 15.17; C147 7.11 6.55 14.01; C148 7.73 7.82 13.90; C149 8.13 8.59 15.16; C150 9.31 8.00 15.93; H151 6.51 5.43 17.26; H152 5.57 6.76 16.60; H153 7.27 6.98 16.97; H154 6.29 4.87 14.93; H155 8.39 9.61 14.86; H156 7.26 8.69 15.81; H157 10.21 8.01 15.31; H158 9.15 6.96 16.22; H159 9.51 8.56 16.84; O161 9.45 5.24 14.60; H162 8.38 5.35 14.95; H163 9.82 4.41 14.94", "the surface after the step": "Ti53 7.20 4.68 10.32; Si67 6.35 7.26 10.26; Ti75 9.55 5.50 12.62; Ti76 5.99 8.61 12.40; Ti77 4.74 3.83 12.52; Si84 8.65 7.97 12.35; Si87 4.14 6.48 12.37; Si91 6.68 6.09 12.37; O161 9.55 5.52 14.47; H163 9.55 6.28 15.06"}}, {"sort": "the group's replacement by the co-reactant", "equation": "C₆H₉* + H₂O → hexyne + OH* (path 2 of 2)", "reacting_bonds": {"where_the_path's_search_began": "at a TiH bonded to two C, eight Si and two Ti, for the second molecule that was tried", "bonds_to_form": ["H162–C146"], "bonds_to_break": ["O161–H162", "C147–Si91", "C148–Si84"], "pairs_that_the_search_drew_together": ["O161–Ti76"], "bonds_free_to_break_or_stay": ["C146–Ti76", "C147–Ti76", "C148–Ti75"]}, "outcome": "Three saddles were found on the path. The product has a lower form, which a learned potential found and DFT relaxed, and the way to it wasn't calculated.", "values": [{"quantity": "barrier, from the bound molecule to the highest saddle", "eV": {"r²SCAN+rVV10": 0.31, "optB88-vdW": 0.3, "rev-vdW-DF2": 0.29, "RPBE": 0.19}, "agreement": "The slab's 3 methods with dispersion span 0.02 eV, or 6% of r²SCAN+rVV10's value."}, {"quantity": "energy of the highest saddle, from the reactants apart", "eV": {"r²SCAN+rVV10": -0.05, "optB88-vdW": 0.04, "rev-vdW-DF2": 0.07, "RPBE": 0.55}, "agreement": "The slab's 3 methods with dispersion disagree on the sign, and span 0.12 eV, about a value near zero. RPBE, without dispersion, has the opposite sign to r²SCAN+rVV10."}, {"quantity": "largest rise to a saddle on the path itself, between the two states that give it in r²SCAN+rVV10", "definition": "The energy of saddle 2 less that of intermediate 2. It's the path's largest rise from a minimum to a later saddle.", "eV": {"r²SCAN+rVV10": 0.91, "optB88-vdW": 0.71, "rev-vdW-DF2": 0.73, "RPBE": 0.42}, "agreement": "The slab's 3 methods with dispersion span 0.20 eV, or 22% of r²SCAN+rVV10's value."}, {"quantity": "reaction energy with all the products on the surface, from the reactants apart", "eV": {"r²SCAN+rVV10": -0.63, "optB88-vdW": -0.78, "rev-vdW-DF2": -0.63, "RPBE": -0.54}, "agreement": "The slab's 3 methods with dispersion agree on the sign, and span 0.15 eV, or 24% of r²SCAN+rVV10's value. RPBE, without dispersion, has the same sign as r²SCAN+rVV10."}, {"quantity": "reaction energy with the by-product in the gas, from the reactants apart", "eV": {"r²SCAN+rVV10": 1.0, "optB88-vdW": 0.94, "rev-vdW-DF2": 0.95, "RPBE": -0.6}, "agreement": "The slab's 3 methods with dispersion agree on the sign, and span 0.06 eV, or 6% of r²SCAN+rVV10's value. RPBE, without dispersion, has the opposite sign to r²SCAN+rVV10."}, {"quantity": "the same, with the product in its settled form", "eV": {"r²SCAN+rVV10": 0.71, "optB88-vdW": 0.66, "rev-vdW-DF2": 0.67, "RPBE": -0.9}, "agreement": "The slab's 3 methods with dispersion agree on the sign, and span 0.05 eV, or 7% of r²SCAN+rVV10's value. RPBE, without dispersion, has the opposite sign to r²SCAN+rVV10."}, {"quantity": "desorption energy of the by-product, which includes the surface's relaxation afterwards, with no barrier searched for", "eV": {"r²SCAN+rVV10": 1.63, "optB88-vdW": 1.72, "rev-vdW-DF2": 1.58, "RPBE": -0.06}, "agreement": "The slab's 3 methods with dispersion agree on the sign, and span 0.14 eV, or 9% of r²SCAN+rVV10's value. RPBE, without dispersion, has the opposite sign to r²SCAN+rVV10."}], "notes": ["Where two minima follow each other on the path, the saddle between them wasn't located. They can differ in conformation or in bonding."], "states": [{"state": "saddle 1", "is": "a saddle", "energy_eV": -0.05, "lengths_Å": {"H162–C146": 1.44, "O161–H162": 1.18, "C147–Si91": 1.89, "C148–Si84": 1.87, "O161–Ti76": 2.07, "C146–Ti76": 3.68, "C147–Ti76": 3.0, "C148–Ti75": 2.48}, "angles_deg": {"O161–H162–C146": 168, "Ti76–C146–H162": 37}, "imaginary_wavenumber_per_cm": 1042, "bonded_neighbours_Å": {"Ti75": "C148 2.48, Si59 2.53, Si65 2.57, Si85 2.59, Si89 2.62, Si84 2.68, Si83 2.71, Si95 2.75", "Ti76": "H112 2.02, O161 2.07, 8 Si at 2.62 to 3.07", "Si84": "C148 1.87, Si95 2.44, Si59 2.52, Si96 2.79, Ti80 2.55, Ti52 2.60, Ti75 2.68, Ti76 3.04", "Si91": "C147 1.89, Si87 2.44, Si67 2.52, Si85 2.86, Ti53 2.54, Ti77 2.68, Ti76 2.87", "C146": "H154 1.09, C147 1.42, C145 1.52", "C147": "C148 1.42, C146 1.42, Si91 1.89", "C148": "C147 1.42, C149 1.53, Si84 1.87, Ti75 2.48", "O161": "H163 0.97, H162 1.18, Ti76 2.07", "H162": "O161 1.18"}, "bader_charges_e": {"Ti75": 1.28, "Ti76": 1.43, "Si84": 0.35, "Si91": 0.27, "C146": -0.19, "C147": -0.78, "C148": -0.97, "O161": -1.21, "H162": 0.47}, "work_function_eV": 3.11, "dipole_e_Å": 0.67}, {"state": "the path's end", "is": "a minimum", "energy_eV": -0.63, "lengths_Å": {"H162–C146": 1.1, "O161–H162": 2.97, "C147–Si91": 3.36, "C148–Si84": 3.79, "O161–Ti76": 1.88, "C146–Ti76": 4.53, "C147–Ti76": 4.74, "C148–Ti75": 2.11}, "bonded_neighbours_Å": {"Ti75": "C147 2.04, C148 2.11, 8 Si at 2.62 to 2.99", "Ti76": "O161 1.88, H112 2.00, 8 Si at 2.65 to 2.98", "Si84": "Si59 2.43, Si95 2.63, Si91 2.80, Si96 2.81, Ti52 2.55, Ti75 2.67, Ti80 2.73, Ti76 2.75", "Si91": "Si67 2.44, Si87 2.60, Si84 2.80, Si85 2.92, Ti53 2.54, Ti76 2.65, Ti77 2.95, Ti75 2.99", "C146": "H162 1.10, H154 1.10, C147 1.49, C145 1.53", "C147": "C148 1.32, C146 1.49, Ti75 2.04", "C148": "C147 1.32, C149 1.49, Ti75 2.11", "O161": "H163 0.96, Ti76 1.88", "H162": "C146 1.10"}, "bader_charges_e": {"Ti75": 1.42, "Ti76": 1.52, "Si84": -0.58, "Si91": -0.49, "C146": 0.09, "C147": -0.4, "C148": -0.44, "O161": -1.19, "H162": 0.0}, "work_function_eV": 3.16, "dipole_e_Å": 0.63, "other_bonds_since_the_reactants": "Ti75–C147 and Si84–Si91 formed"}, {"state": "the surface after the step", "is": "a minimum", "lengths_Å": {"O161–Ti76": 1.88}, "bonded_neighbours_Å": {"Ti75": "8 Si at 2.53 to 2.84", "Ti76": "O161 1.88, H112 2.04, 8 Si at 2.69 to 2.95", "Si84": "Si59 2.42, Si95 2.63, Si91 2.79, Si96 2.89, Ti52 2.54, Ti75 2.60, Ti76 2.76, Ti80 2.77", "Si91": "Si67 2.51, Si87 2.66, Si85 2.72, Si84 2.79, Ti53 2.55, Ti76 2.76, Ti75 2.84, Ti77 2.89", "O161": "H163 0.96, Ti76 1.88"}, "bader_charges_e": {"Ti75": 1.21, "Ti76": 1.52, "Si84": -0.63, "Si91": -0.56, "O161": -1.19}, "work_function_eV": 3.18, "dipole_e_Å": 0.63, "other_bonds_since_the_reactants": "Si84–Si91 formed"}, {"state": "the settled product", "bonded_neighbours_Å": {"Ti75": "8 Si at 2.54 to 2.83", "Ti76": "O161 1.85, 8 Si at 2.65 to 2.85", "Si84": "Si59 2.39, Si95 2.63, Si91 2.71, Ti52 2.53, Ti75 2.57, Ti80 2.74, Ti76 2.78", "Si91": "Si67 2.51, Si87 2.66, Si85 2.71, Si84 2.71, Ti53 2.55, Ti76 2.76, Ti75 2.83, Ti77 2.91", "O161": "H163 0.96, Ti76 1.85"}, "bader_charges_e": {"Ti75": 1.21, "Ti76": 1.5, "Si84": -0.57, "Si91": -0.57, "O161": -1.19}, "work_function_eV": 3.19, "dipole_e_Å": 0.61}]}], "notes_on_the_results": {"doubts": ["This four-layer slab takes a slight (2×1) distortion, which is calculated and not a measured one."]}, "run_times": ["r²SCAN+rVV10 relaxation, with the learned potential PET-MAD choosing the steps, 8 runs (147 to 163 atoms): 252 to 1,160 s each on 16 vCPUs (Intel Xeon).", "r²SCAN+rVV10 single point, with a search for lower electronic states, 25 runs (147 to 163 atoms): 644 to 2,698 s each on 16 vCPUs (AMD EPYC, Intel Xeon).", "r²SCAN+rVV10 relaxation of a molecule in the DFT code, with the learned potential PET-MAD choosing the steps, 3 runs (3 to 16 atoms): 14 to 102 s each on 8 vCPUs (AMD EPYC, Intel Xeon).", "r²SCAN+rVV10 single point of a molecule in the DFT code, with a search for lower electronic states, 3 runs (3 to 16 atoms): 15 to 92 s each on 8 vCPUs (AMD EPYC, Intel Xeon).", "search for the step's paths with the learned potential PET-MAD and D3(BJ) (163 atoms): 10,758 s on 32 vCPUs (AMD EPYC).", "r²SCAN+rVV10 search for saddles and their ends in the DFT code, with the learned potential PET-MAD choosing the steps, 2 runs (163 atoms): 3,508 to 16,204 s each on 16 vCPUs (Intel Xeon).", "anneals by molecular dynamics, and relaxations with a learned potential, and not DFT, 2 runs (147 atoms): 54 to 58 s each on one shared H100.", "rev-vdW-DF2 single point, with a search for lower electronic states, 2 runs (147 to 160 atoms): 282 to 1,233 s each on 16 vCPUs (AMD EPYC, Intel Xeon).", "optB88-vdW single point, with a search for lower electronic states, 2 runs (147 to 160 atoms): 938 to 945 s each on 16 vCPUs (Intel Xeon).", "RPBE single point, with a search for lower electronic states, 2 runs (147 to 160 atoms): 525 to 883 s each on 16 vCPUs (AMD EPYC, Intel Xeon).", "rev-vdW-DF2 single point of a molecule in the DFT code, with a search for lower electronic states, 3 runs (3 to 16 atoms): 9 to 90 s each on 8 vCPUs (AMD EPYC, Intel Xeon).", "optB88-vdW single point of a molecule in the DFT code, with a search for lower electronic states, 3 runs (3 to 16 atoms): 16 to 98 s each on 8 vCPUs (AMD EPYC, Intel Xeon).", "RPBE single point of a molecule in the DFT code, with a search for lower electronic states, 3 runs (3 to 16 atoms): 6 to 55 s each on 8 vCPUs (AMD EPYC, Intel Xeon).", "rev-vdW-DF2 single points on 7 structures in the DFT code, with a search for lower electronic states, 2 runs (163 atoms): 2,179 to 5,788 s each on 16 vCPUs (AMD EPYC, Intel Xeon).", "optB88-vdW single points on 7 structures in the DFT code, with a search for lower electronic states, 2 runs (163 atoms): 3,304 to 7,904 s each on 16 vCPUs (Intel Xeon).", "RPBE single points on 7 structures in the DFT code, with a search for lower electronic states, 2 runs (163 atoms): 2,911 to 4,984 s each on 16 vCPUs (AMD EPYC, Intel Xeon).", "r²SCAN+rVV10 force constants by finite differences in the DFT code, 12 runs (147 to 163 atoms): 1,082 to 5,008 s each on 16 vCPUs (AMD EPYC, Intel Xeon).", "r²SCAN+rVV10 force constants by finite differences in the DFT code, 2 runs (3 to 16 atoms): 57 to 537 s each on 8 vCPUs (AMD EPYC)."]}